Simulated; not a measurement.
{"film": "amorphous In–Zn oxide (In:Zn = 1:5)", "defect": "one added H", "method": "Plane-wave PAW DFT in VASP 6.6.1, with the potentials In_d, Ga_d_GW, Zn, O and H, at 450 eV, in a periodic amorphous cell of about 72 metal atoms, made self-consistent at the one k-point (¼, ¼, ¼). Each run begins with a rough one in PBEsol, which in a charged cell gives a BRMIX warning, as it starts from neutral atoms. Every run is a single point at a structure that r²SCAN relaxed in our DFT code, in a cell that a learned potential had quenched. A defect's structure is a minimum from a search about one site. It needn't be the lowest there, nor its charge the stable one. The cell has one defect for about 100 O, and a uniform background cancels any charge. Its O are matched to the perfect film's by the least movement, which also names any vacant site, and a distance from the defect is from the nearest of that site and its H. r²SCAN and LAK are meta-GGAs, and HSE06 is a screened hybrid. A shift is a core electron's binding energy, as XPS sees it, less its element's mean in the perfect cell. An initial-state shift has no hole, and is that of the depth of r²SCAN's 1s level, for the metals too. A shift with the hole comes from the cost in total energy of taking an electron from one atom's O 1s, In 3d, Ga 2p or Zn 2p shell and out of the cell, while the valence electrons relax, without spin, and the atoms and the other core electrons are held. That cost less the 1s level's depth is set against its mean over eight O, or two atoms of that metal, drawn at random from the perfect cell, and the difference is added to the initial-state shift. A defect's cell is aligned with the perfect one on the levels of the half of the atoms that lie furthest from the defect. The atoms described are any hydroxyl's O, the nearest metal to any H on metal and, where electrons are trapped, the nearby metal or pair of metals whose spheres gain most s electrons in r²SCAN. Beside an H, those must also match the metals that hold the electrons in our DFT code. If that leaves no O or no metal, the most changed one is added, which is that within 4 Å whose 1s level the defect moves most, up or down. In, Ga and Zn count as bonded to O within 2.65, 2.35 and 2.5 Å, and to H within 2.45, 2.2 and 2.25, and H to O within 1.3.", "film's_making": "The film is modelled by 6 cubic, periodic and stoichiometric cells of 150 atoms, with no surface and no hydrogen of their own. A learned potential cooled each from a melt, at 30 K/ps from 1,900 to 700 K, at no pressure. Most compositions were cooled more slowly, but those like this one then tend to crystallise. 2 more of this film's cells were dropped for beginning to crystallise. r²SCAN relaxed the cells to zero pressure, though a cube keeps a shear stress of about 1 GPa, and aged them: it put a vacancy (neutral, and +2) or a proton at each O, or a hydride beside each metal atom, relaxed, undid that and relaxed again, and kept any form that was over 0.04 eV lower with no O–O or metal–metal bond. A wider search can still find lower ones. A sputtered or ALD film isn't made so, and its structure may differ.", "known_errors": "An initial-state shift can have the wrong sign beside a defect: in our first 450 or so defects, r²SCAN's hole added 0.4 to 1.0 eV at a hydroxyl, and took 0.3 to 1.0 eV from a metal with trapped electrons, 0.2 ± 0.1 from a hydride's metal and 0.1 ± 0.2 from an O beside a vacancy. Beside a charged defect that was alone, with no free carriers, the shifts would be roughly 0.2 eV higher for each positive charge and lower for each negative one, which can be 100% of them, and that isn't added. The few drawn atoms leave the zero of the shifts with a hole unsure by about 0.04 eV, or 8% of a shift of 0.5 eV. In five defects' cells, a cutoff of 600 eV or four k-points moved r²SCAN's shifts by at most 0.01 eV, or 2% of their mean size. Between gases, such shifts were within about 5% of those of PySCF with all electrons, though each metal had only two or three gases. No larger cell was tried, and no second code has repeated a film.", "lab_check": "Against hydroxyls' measured O 1s shifts in eight crystalline hydroxides and oxyhydroxides, r²SCAN's were 14% (0.16 eV) off on average, mostly too small, which passes our bar of 25%. LAK's and HSE06's were 12% off. In amorphous InGaZnO₄, ZnGa₂O₄ and ZnAl₂O₄, seven separations of O 1s from a metal's line, less the same in that metal's own oxide, were 92% (0.23 eV) off in r²SCAN, which misses that bar, though the sources themselves scatter by 0.1 to 0.3 eV. The shifts of metal–metal bonds in GaSe and InSe had the right sign and were 33% too small, but are too few for a test. No shift at a vacancy or a hydride was checked.", "series": "XPS shifts: added H atoms in amorphous In–Zn oxide (In:Zn = 1:5)", "cell": {"name": "cell 4, site 79", "atoms_with_no_defect": "In12 Zn60 O78", "side_Å": 12.29, "film's_density_g/cm³": 5.92}, "charge": "−1", "hydrogen_is": "H on metal", "atoms_within_4_Å_of_the_defect_or_described_below,_by_their_numbers_in_this_cell,_xyz_in_Å": "H 150: 0.00 0.00 0.00; Zn 58: 1.56 -0.06 -0.47; In 4: -1.33 1.12 0.71; Zn 60: -0.63 -1.92 -0.85; O 127: 1.44 -1.99 -0.73; O 109: -0.76 -2.19 1.23; O 91: -0.82 -0.80 -2.43; O 78: 0.45 2.38 1.23; O 130: -1.11 2.28 -1.10; O 79: -2.90 -0.35 -0.16; O 72: -1.27 0.51 2.79; O 148: 2.98 0.06 0.89; Zn 26: 1.17 -2.71 1.09; O 107: 2.34 1.28 -1.68; In 0: -0.39 1.36 -2.82; Zn 66: 2.23 1.62 1.75; Zn 43: -0.74 -1.40 2.99; Zn 51: 0.14 3.65 -0.22; Zn 16: -3.33 -1.82 1.10; Zn 38: 0.61 -1.41 -3.69", "about_this_form": ["This form came from a search for H on metal, which usually isn't the lowest at this charge: in r²SCAN a hydroxyl beside a metal–metal bond is often lower.", "The film doesn't go back once this defect is undone, so its changes include a lasting rearrangement."], "atoms": [{"line": "O 1s of atom 148", "is": "the most changed O within 4 Å", "neighbours_(and_how_many_O_each_metal_has)": "Zn at 1.90 Å (4 O), Zn at 1.93 Å (4 O), Zn at 1.97 Å (3 O), In at 2.22 Å (6 O)", "from_the_defect_Å": 3.11, "in_the_perfect_film": "Zn at 1.88 Å (4 O), Zn at 1.94 Å (4 O), Zn at 2.02 Å (4 O), In at 2.15 Å (6 O)", "moved_from_there_Å": 0.07, "initial-state_shift_in_r²SCAN_eV": 0.1, "of_which_the_change_from_the_perfect_film_eV": 0.48, "shift_with_the_hole_eV": {"r²SCAN": 0.22, "LAK": 0.24, "HSE06": 0.22}}, {"line": "Zn 2p of atom 58", "is": "the nearest metal to an H on metal", "neighbours": "O at 1.96, 1.97 and 1.97 Å; H at 1.63 Å; nearest metal Zn at 2.86 Å", "from_the_defect_Å": 1.63, "in_the_perfect_film": "O at 1.91, 1.97, 2.00 and 2.02 Å; nearest metal Zn at 2.74 Å", "moved_from_there_Å": 0.11, "initial-state_shift_in_r²SCAN_eV": 0.76, "of_which_the_change_from_the_perfect_film_eV": 0.55, "shift_with_the_hole_eV": {"r²SCAN": 0.4, "LAK": 0.38, "HSE06": 0.4}}], "other_atoms_within_4_Å": {"columns": "the atom (and its neighbours), its distance from the defect in Å, its initial-state shift in r²SCAN, and the change in that from the perfect film, in eV", "rows": ["In 4 (5 O and 1 H, was 5 O) 1.88 -0.03 -0.10", "Zn 60 (4 O and 1 H, was 5 O) 2.19 0.30 0.34", "O 127 (InZn3) 2.56 -0.06 -0.05", "O 109 (Zn4) 2.62 0.12 0.31", "O 91 (InZn3) 2.69 0.21 0.17", "O 78 (InZn3) 2.72 -0.44 -0.44", "O 130 (In3Zn) 2.77 0.01 0.12", "O 79 (InZn3) 2.93 -0.29 -0.28", "O 72 (In2Zn2) 3.11 0.12 0.00", "Zn 26 (4 O) 3.15 0.22 0.26", "O 107 (In2Zn2) 3.15 0.18 0.14", "In 0 (5 O) 3.15 0.00 0.08", "Zn 66 (4 O) 3.26 -0.02 0.15", "Zn 43 (4 O) 3.38 0.30 0.19", "Zn 51 (4 O) 3.66 -0.29 -0.26", "Zn 16 (4 O) 3.95 0.21 0.12", "Zn 38 (4 O) 3.99 0.22 0.12"]}, "initial-state_shifts_in_r²SCAN_of_the_cell's_78_O": {"mean_change_from_the_perfect_film_of_the_9_within_4_Å_eV": 0.05, "greatest_eV": {"here": 0.74, "at_the_same_sites_in_the_perfect_film": 0.67}, "number_over_+0.8_eV": {"here": 0, "at_the_same_sites_in_the_perfect_film": 0}}, "rough_addition_to_the_shifts_beside_the_defect_if_it_were_alone,_with_no_background_or_free_carriers,_as_a_point_charge_in_the_film's_calculated_static_permittivity_eV": -0.23, "mean_seconds_for_one_hole_on_16_vCPUs,_with_the_last_two_starting_from_r²SCAN's_orbitals": {"the start in PBEsol": 164, "r²SCAN": 282, "LAK": 466, "HSE06": 2126}, "run_times": ["r²SCAN ground state, with core levels and field gradients, in VASP, 2 runs (150 to 151 atoms): 422 to 481 s each on 16 vCPUs (AMD EPYC, Intel Xeon).", "single points with a core hole in r²SCAN, then LAK, then HSE06, in VASP, 2 runs (151 atoms): 1,929 to 4,151 s each on 16 vCPUs (AMD EPYC, Intel Xeon).", "LAK ground state, with core levels and field gradients, in VASP (151 atoms): 854 s on 16 vCPUs (AMD EPYC).", "HSE06 ground state, with core levels and field gradients, in VASP (151 atoms): 2,650 s on 16 vCPUs (AMD EPYC)."]}